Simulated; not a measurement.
{"formula": "Pb2V3O9", "space_group": "Cc", "property": "band gap", "method": {"name": "HSE06, without phonons or spin–orbit coupling, but for the values that name the coupling", "program": "dft", "known_error": "In our tests on seven magnetic oxides of Ti or V, HSE06's gap was 0.9 to 2.2 eV wider than the measured one."}, "notes": ["Whether the gap is direct is judged in the zone of the magnetic cell, which is twice as large as the crystal's primitive cell and folds its bands.", "Excitations within a partly filled d shell can absorb light far below this gap.", "That is with the moments along c, and is only an estimate, since a magnet's band edges may be other states in the two methods.", "The remaining notes are on the crystal's structure and ground state.", "r²SCAN+U can choose the wrong magnetic order, or give one to a crystal that really has none.", "A U can give moments to a compound with one d electron that really has none, as it does the metal SrVO₃, and VO₂, whose ions really pair."], "structure": {"cell": {"a": 7.636, "b": 16.373, "c": 7.039, "beta": 119.46}, "sites": [["Pb", "4a", 0.0112, 0.0473, 0.0304], ["Pb", "4a", 0, 0.3795, 0.5], ["V", "4a", 0.0477, 0.4197, 0.0172], ["V", "4a", 0.3284, 0.2554, 0.2998], ["V", "4a", 0.537, 0.3388, 1.0073], ["O", "4a", 0.1499, 0.0974, 0.7269], ["O", "4a", 0.2064, 0.4789, 0.9799], ["O", "4a", 0.1873, 0.3613, 0.2534], ["O", "4a", 0.2067, 0.2203, 0.4773], ["O", "4a", 0.3786, 0.275, 0.0497], ["O", "4a", 0.3898, 0.0179, 0.5479], ["O", "4a", 0.4067, 0.1412, 0.2843], ["O", "4a", 0.4166, 0.4003, 0.7841], ["O", "4a", 0.5408, 0.2868, 0.5082]], "relaxed_in": "r²SCAN+U (U = 1 eV on V)", "starting_structure": "a measured one from the Crystallography Open Database"}, "values": {"band_gap_eV": 2.97, "gap_type": "direct", "least_direct_gap_eV": 2.97, "band_gap_with_spin_orbit_eV": 2.95, "sizes_of_the_largest_moments_within_atomic_spheres_μB": {"V": 0.71}}, "ground_state": {"method": "r²SCAN+U", "program": "dft", "energy_above_hull_meV_per_atom": 5, "band_gap_eV": 1.52, "band_gap_with_spin_orbit_eV": 1.51, "magnetic_order": "antiferromagnetic"}, "notes_on_the_results": {"notes": ["The gap with spin–orbit coupling is HSE06's, less the 0.02 eV that the coupling takes from the gap in r²SCAN+U on this structure."]}, "run_times": {"this_property": ["HSE06 single point with band energies (56 atoms, 8 k-points, bands at 4 k-points, spin-polarised): 2.0 min on 32 vCPUs (AMD EPYC)."]}}